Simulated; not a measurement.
{"formula": "ScZrIn", "space_group": "P6_3/mmc", "property": "optical response and colour of a metal", "method": {"name": "r²SCAN", "program": "dft", "known_error": "In our tests on 21 metals, its reflectance near 633 nm missed the measured one by 4 percentage points in the median, but by 19 to 28 in copper, TiN and AuAl₂, and in an earlier test by 38 in VN."}, "notes": ["The spectrum is that of independent particles, without local fields or spin–orbit coupling. The free electrons' damping isn't calculated, but taken as 0.1 eV. The transitions between bands are smeared by 0.1 eV, and their lifetimes, which would smooth peaks and dips, are left out.", "A reflectance is a flat surface's at normal incidence, and the colour is that of its mirror reflection in daylight. They and ε are means over polarisations. The film is free-standing and has that mean ε, and the sunlight is AM1.5G. The sphere is far smaller than the wavelength, and a value for a range is a mean over photon energy. The dip is the lowest clear local minimum from 390 to 750 nm, and its place is only rough.", "These are the figures of the magnetic order that is given, and can change much with that order. The plasma energy and colour can be far off if the moments are false. Its magnetic order, with its orbitals, has less symmetry than the structure, and so adds to any difference between polarisations. Domains, or warmth, would average that part out.", "The lowest plasmon is taken as the first energy at which ε₁ rises through zero with an ε₂ under 2, or under 5 if that zero is sharp. The strongest peak of energy loss can lie far higher. Over 8 eV ε₁ often grazes zero, so the plasmon can be many eV wide, and another zero could have counted. Its energy hasn't been tested against measurement.", "The remaining notes are on the crystal's structure and ground state.", "r²SCAN can give a metal moments that are too large, or that the real one lacks, and can choose the wrong order."], "caution": "The crystal's structure or ground state is in some doubt; see the notes after the results.", "structure": {"cell": {"a": 5.029, "c": 6.224}, "sites": [["Sc", "2c", "1/3", "2/3", 0.25], ["Zr", "2a", 0, 0, 0], ["In", "2d", "1/3", "2/3", 0.75]], "relaxed_in": "r²SCAN", "starting_structure": "a calculated one from the Alexandria database"}, "values": {"unscreened_plasma_energy_of_free_electrons_eV": 1.54, "polarisation_of_plasmon_and_onset": "along c", "lowest_plasmon_eV": 14.02, "interband_onset_eV": null, "reflectance_percent": {"450 nm": 44, "550 nm": 46, "633 nm": 47, "650 nm": 48}, "permittivity_at_633_nm": {"ε1": 2.5, "ε2": 16}, "dip_in_reflectance": {"wavelength_nm": 400, "reflectance_percent": 43}, "interband_ε2": {"0.5 eV": 37, "0.75 eV": 43, "1 eV": 42, "1.25 eV": 25, "1.5 eV": 23, "2 eV": 16, "3 eV": 13, "5 eV": 5.7}, "colour_CIELAB": {"L*": 73, "a*": 0, "b*": 1, "C*": 1}, "sunlight_absorbed_by_an_opaque_piece_percent": 48, "daylight_through_a_10_nm_film_percent": 29, "width_of_hyperbolic_range_eV": null, "absorption_of_a_small_sphere_in_water_um2_per_um3": {"400 to 700 nm": 16, "700 to 1350 nm": 5.2}, "mean_interband_ε2_from_800_to_2500_nm": 34}, "ground_state": {"method": "r²SCAN", "program": "dft", "energy_above_hull_meV_per_atom": 1, "magnetic_order": "antiferromagnetic"}, "notes_on_the_results": {"notes": ["The free electrons' plasma energy is 1.54 eV (1.5 across c and 1.7 along c). The plasmon is given for light polarised along c, where the crystal conducts best. That polarisation's ε₁ first rises through zero at 0.15 eV, but with an ε₂ of 136 that is too damped to count as a plasmon. The lowest zero that is sharp, or has little loss, is the plasmon at 14.02 eV.", "Up to 8 eV, the mean ε₂ of the transitions between bands has local peaks of 45 at 0.9 eV and 10 at 5.7 eV. For light polarised along c, the ε₂ of the transitions between bands is already over 1 at 0.3 eV, the lowest energy that is looked at, so no onset is given. A clear window, in which it stays under 1 just above the plasmon, is looked for only where the plasmon lies under 5 eV.", "At 633 nm, depending on the polarisation, it reflects 50% across c and 43% along c, a contrast of 8 points by the unrounded values.", "Between 0.5 and 5 eV, a small sphere of it in water absorbs with its most prominent peak at 4.96 eV, where its cross-section for each volume is 79 μm² per μm³ and ε is −1.4 + 5.5i for the polarisation that absorbs most. The sphere's plasmon needs ε₁ near −3.5 and a small ε₂.", "From 0.94 eV to 1.89 eV, ε₁ is negative for one polarisation and positive for another, and that is the widest of several such stretches. But to count as hyperbolic it has to be larger in size than ε₂ in both, and no such range is 0.05 eV wide. Within that stretch it comes nearest at 1.15 eV, where ε is 11 + 27i across c and −22 + 37i along c.", "The order of its spins splits polarisations that the structure makes alike, so its contrast between polarisations and any hyperbolic range may owe something to that order, and aren't given as values.", "The remaining notes are on the crystal's structure and ground state.", "A non-collinear magnetic order, of which none was calculated, is likely to be lower.", "In its magnetic order, a distortion strains the crystal by up to 0.8%, which is averaged out in the structure that is given."]}, "run_times": {"this_property": ["r²SCAN single point with independent-particle optics (12 atoms, 400 k-points, 190 bands, k·p interpolation between the k-points, spin-polarised): 2.4 min on 16 vCPUs (AMD EPYC)."]}}